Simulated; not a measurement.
{"formula": "K2CuF4", "space_group": "Cmce", "property": "electric field gradients and quadrupole couplings", "method": {"name": "r²SCAN+U (U = 3 eV on Cu)", "program": "dft", "known_error": "In our tests on 74 crystals, none a known magnet or with a U, 83 quadrupole couplings lay typically 10% from the measured ones, but small ones can be far off, and in four salts with nearly degenerate d orbitals Fe's Mössbauer splittings were mostly 1.6 to 3 times too large."}, "notes": ["The gradients are for atoms at rest. Vzz is the tensor's principal value of largest size. A coupling is the size of eQVzz/h, for the isotope's tabulated quadrupole moment Q (Stone, IAEA, INDC(NDS)-0833, 2021). A site's number counts its element's sites in the structure's order.", "The gradients are those of the magnetic state, whose order, uneven filling of the orbitals or slight distortion can give a site a gradient or an asymmetry that the structure's symmetry forbids. Where it makes a site's atoms differ, the largest is given. An NQR line leaves out the hyperfine field of that order, which would split it.", "The remaining notes are on the crystal's structure and ground state.", "In our tests on five chlorides and bromides, the gap in r²SCAN with a U was up to 1.5 eV too narrow. We have tested no fluoride, whose gap may be several eV too narrow.", "r²SCAN+U can choose the wrong magnetic order, or give one to a crystal that really has none."], "caution": "The crystal's structure or ground state is in some doubt; see the notes after the results.", "values": {"sites": {"K": {"Vzz_1e21_V_per_m2": -0.9, "asymmetry": 0.0, "isotope": "39K", "quadrupole_coupling_size_MHz": 1.32, "highest_NQR_line_MHz": 0.659}, "Cu": {"Vzz_1e21_V_per_m2": -22.6, "asymmetry": 0.1, "Vzz_axis": "at 90° to its shortest bond (to F)", "isotope": "63Cu", "quadrupole_coupling_size_MHz": 120, "highest_NQR_line_MHz": 60.2}, "F1": {"Vzz_1e21_V_per_m2": 7.2, "asymmetry": 0.1}, "F2": {"Vzz_1e21_V_per_m2": 9.44, "asymmetry": 0.13}}}, "structure": {"cell": {"a": 12.701, "b": 5.839, "c": 5.839}, "sites": [["K", "8d", 0.3582, 0, 0], ["Cu", "4a", 0, 0, 0], ["F", "8d", 0.1532, 0, 0], ["F", "8f", 0, 0.2304, 0.2304]], "relaxed_in": "r²SCAN+U (U = 3 eV on Cu)", "starting_structure": "a measured one from the Crystallography Open Database"}, "ground_state": {"method": "r²SCAN+U", "program": "dft", "energy_above_hull_meV_per_atom": 0, "magnetic_order": "ferromagnetic", "kind_of_order_is_decided_in_this_method": false}, "notes_on_the_results": {"notes": ["Among the atoms of Cu, Vzz lies along 2 different directions.", "By Löwdin's projections, Cu's d orbitals hold 9.17 electrons, and dxy + dx²−y² − (dxz + dyz)/2 − dz² is −0.75, with z along the axis of Vzz. These counts move charge from anions to cations, so they compare only between sites with like neighbours, and to about 0.03 electron. A positive imbalance makes Vzz more positive, but uneven p orbitals, which aren't counted, often outweigh it.", "The remaining notes are on the crystal's structure and ground state.", "The magnetic order is undecided, since the lowest states are too close to rank with confidence.", "The electrons with a U may settle in several states, and this is the lowest that a search found in this cell."]}, "run_times": {"this_property": ["r²SCAN+U single point with electric field gradients (14 atoms, 288 k-points, spin-polarised): 28 s on 16 vCPUs (AMD EPYC).", "r²SCAN+U single point (14 atoms, 288 k-points, spin-polarised): 27 s on 16 vCPUs (AMD EPYC).", "Together these used 15 vCPU-minutes."]}}